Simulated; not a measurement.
{"formula": "Cu2HgIn2S5", "space_group": "Cm", "property": "point defect", "of": {"defect": "Nd on Hg's site"}, "method": {"name": "r²SCAN supercell at one k-point, searched from several starting structures in PBEsol, corrected for its size, and set against HSE06's band edges, with the 4f electrons of Nd held in the core, as many as Nd³⁺ has", "program": "VASP 6.6.1, with our DFT code for the band edges and the permittivity, and pydefect 0.10.1 for the correction", "known_error": "This sort of defect wasn't checked systematically, but donors' levels deeper than 0.1 eV were 0.4 eV from measured ones on average, and anion vacancies' 0.6 eV; any level at which the 4f shell of Nd gains or loses an electron is missing, and so is any charge that needs one; formation energies were 0.5 eV off for Schottky and Frenkel pairs, nearly all in halides, and a like calculation of neutral oxygen vacancies was 0.8 eV off; those tests had no host whose gap r²SCAN closes."}, "notes": ["Charges from +1 to −1 were calculated, in a supercell of 50 atoms whose images lie 9.7 Å apart. There, at one mean-value k-point, away from Γ, VASP relaxed eleven defect structures with PBEsol, and then, with r²SCAN, the best at each charge that the defect held. A relaxation stops, often at its first step in the second functional, once it is predicted to gain under 4 meV more in the first or 8 meV in the second, and that gain is counted. One that runs out of steps may have up to 50 meV left. The size correction (after Kumagai and Oba) uses a static permittivity of 13.9 to 15.8 by axis, from our DFT code's perturbation theory with r²SCAN. That functional gives this crystal next to no gap, so the permittivity is a rough one, from a coarse k-mesh that avoids the points of high symmetry.", "The 4f electrons of Nd are held in the core, so any band edge, level or trapping that they would bring is left out.", "The remaining notes are on the crystal's structure and ground state.", "r²SCAN puts Cu's and Ag's filled d levels too high, so such a compound's gap is typically 0.6 to 1.1 eV too narrow, and can close."], "caution": "Some of these results are doubtful; see the notes after them.", "structure": {"cell": {"a": 20.693, "b": 3.966, "c": 5.594, "beta": 105.4}, "sites": [["Cu", "2a", 0, 0, 0], ["Cu", "2a", 0.1904, 0, 0.1943], ["Hg", "2a", 0.4031, 0, 0.4162], ["In", "2a", 0.5949, 0, 0.6054], ["In", "2a", 0.7924, 0, 0.8068], ["S", "2a", 0.0946, 0, 0.3321], ["S", "2a", 0.2857, 0, 0.526], ["S", "2a", 0.4997, 0, 0.7936], ["S", "2a", 0.6939, 0, 0.9818], ["S", "2a", 0.9012, 0, 0.1216]], "relaxed_in": "r²SCAN", "starting_structure": "a calculated one, made by putting other elements into a structure from the Materials Project or the Crystallography Open Database and relaxing it with the learned potential PET-OMat"}, "values": {"host_band_gap_eV": 0.74, "stable_charges": [1, 0], "transition_levels": [{"charges": "+1/0", "above_valence_band_eV": 0.74, "below_conduction_band_eV": 0.01, "kind": "shallow donor"}], "formation_energy_with_fermi_level_at_valence_band_top_eV": {"+1": 0.98, "0": 1.72}, "formation_energy_with_fermi_level_in_mid_gap_eV": 1.36, "growth_for_these_energies": {"favours_the_defect": "most", "chemical_potentials_from_elements_at_0_K_eV": {"Nd": -5.29, "Hg": 0.0}, "in_equilibrium_with": ["the phases into which the crystal would decompose, in its place", "elemental Hg", "solid HgS from the Materials Project", "solid CuInS₂ from the Materials Project", "solid Nd₂CuInS₅ from the Materials Project"]}}, "ground_state": {"method": "r²SCAN", "program": "our DFT code", "energy_above_hull_meV_per_atom": 13, "magnetic_order": "none"}, "notes_on_the_results": {"notes": ["Aligned by the mean electrostatic potential, HSE06's valence-band top lies 0.61 eV below r²SCAN's, and its conduction-band bottom 0.13 eV above r²SCAN's, whose gap is 0.00 eV with the supercell's settings. Since its bands meet or nearly do, r²SCAN's edges needn't be the same states as HSE06's, so whatever rests on them is rough. Spin–orbit coupling is left out, and may narrow that gap by up to a few tenths of an eV. Unless it is said below, a deep level stays put while those edges move, so its depth changes by that edge's shift.", "The level (+1/0) is shallow: no deeper state of its electron was found by a search that began in PBEsol, and a hydrogen-like model with a calculated band mass of 0.094 free-electron masses binds it by under 0.01 eV.", "At a charge of +1, it has 4 S at 2.69 to 2.73 Å, where Hg had 4 S at 2.49 to 2.66 Å.", "These energies put the crystal 13 meV per atom above its competing phases of other formulas, which is within the functional's error, so it is taken as level with them, which narrows the chemical potentials' range or fixes them.", "With the Fermi level at the valence-band top, the formation energy is 3.90 eV at a charge of −1. By these runs that charge is never stable, and in a larger cell the defect may not keep it.", "With so narrow a gap in r²SCAN the bands are far from parabolic, so the band mass is rough, and so is a shallow level's depth. Only the nearest neighbours are listed, so longer bonds may be left out."]}, "run_times": {"this_property": ["Our DFT code, r²SCAN single point (10 atoms, 40 k-points): 10 s on 4 vCPUs (AMD EPYC).", "Our DFT code, HSE06 single point with band energies, 2 runs (10 atoms, 100 k-points): 4.4 min (bands at 1 k-point) and 7.2 min (bands at 5 k-points) on 16 vCPUs (AMD EPYC).", "Our DFT code, HSE06 single point (10 atoms, 100 k-points): 3.1 min on 16 vCPUs (AMD EPYC).", "Our DFT code, r²SCAN single point with band energies (10 atoms, 100 k-points, bands at 4 k-points): 22 s on 4 vCPUs (AMD EPYC).", "Our DFT code, r²SCAN DFPT permittivity and Born charges with their ground state (10 atoms, 48 k-points): 2.5 min on 16 vCPUs (AMD EPYC).", "Our DFT code, r²SCAN DFPT Γ-point phonons with their ground state (10 atoms, 48 k-points): 17 min on 16 vCPUs (AMD EPYC).", "pydefect, finite-size charge corrections, 12 runs: 2 to 3 s each on 4 vCPUs (AMD EPYC), summing to 35 s.", "Its runs, timed or not, include those on the perfect crystal, and any on an element, but not those behind its hull of competing phases."]}}